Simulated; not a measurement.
{"title": "Co-reactant's ligand exchange, on amorphous InGaZnO₄ with 6.9 OH per nm²: first GaMe₃ binds at O–H and loses Me as CH₄; and in this step H₂O replaces the grafted group's Me with OH, releasing CH₄", "sort": "co-reactant's ligand exchange", "process": "Steps of this sort occur in a co-reactant's half-cycle of atomic layer deposition. These molecules and this surface are one of many combinations that were calculated for comparison, and need not be a working process.", "equation": "O–GaMe₂* + H₂O → O–GaMe(OH)* + CH₄", "notation": "A star marks what is bound to the surface. The atoms before a grafted atom count the surface's hydrogens that its ligands have taken, and it may be bonded to more. Me is methyl.", "surface": "amorphous InGaZnO₄ with 6.9 OH per nm², carrying the product of O–H* + GaMe₃ → O–GaMe₂* + CH₄. Its Ga atom is bonded to two O of the face's own", "molecules": ["GaMe₃, trimethylgallium (TMGa)", "H₂O, water", "CH₄, methane"], "series": [{"series": "on several surfaces: first GaMe₃ binds at X–H and loses Me as CH₄; and in this step H₂O replaces the grafted group's Me with OH, releasing CH₄", "what_changes": "the surface", "here": "amorphous InGaZnO₄ with 6.9 OH per nm²"}, {"series": "on amorphous InGaZnO₄ with 6.9 OH per nm²: first MMe₃ binds at O–H and loses Me as CH₄; and in this step H₂O replaces the grafted group's Me with OH, releasing CH₄", "what_changes": "the central atom M", "here": "Ga"}, {"series": "on amorphous InGaZnO₄ with 6.9 OH per nm²: first GaL₃ binds at O–H and loses L as HL; and in this step H₂O replaces the grafted group's L with OH, releasing HL", "what_changes": "the ligand L", "here": "Me"}], "method": {"slab": "The slab was cut from a glass that the learned potential PET-MAD-S 1.6 quenched from the melt, and that r²SCAN+rVV10 relaxed to zero stress. Its lower part is held, and carries three split water molecules. That potential placed the water, and annealed the slab, and r²SCAN+rVV10 then chose among several forms. This is one patch of 1.2 nm² of one glass, whose sites differ from each other and from other patches'. For this record DFT relaxed all but the 49 held atoms of the slab's 113 (Ga₁₃In₁₂Zn₁₂C₂H₁₉O₅₅), in a periodic cell of 10.83 by 10.76 Å at 88° (1.16 nm²) that is 27.5 Å high.", "dft": "Plane-wave PAW DFT in our DFT code, with a cutoff of 540 eV (around which the plane waves fade out), the Γ point alone, Gaussian smearing of 0.01 eV and a dipole correction. Each gas is one molecule in a box, at the same cutoff. Structures were converged on r²SCAN+rVV10's own forces, to 0.03 eV/Å unless a doubt says otherwise, by our optimiser, in which a learned potential only chooses the next point. Each energy is then a single point with a search for lower electronic states, magnetic ones included. The values in HSE06-D3(BJ), rev-vdW-DF2, RPBE and ωB97M-V are such single points on r²SCAN+rVV10's structures, and not those methods' own minima or saddles. RPBE has no dispersion term, so can put a state that dispersion binds, as it does a large adsorbed molecule, far too high.", "search": "Paths were searched with the potential PET-MAD (PET-MAD-S 1.6, learned from r²SCAN without spin), with D3(BJ) added. From 5 choices of reacting atoms it relaxed 299 poses with the bonds half made, tried to climb from 36 of them to saddles, and drove the bonds from 20 other starts, and found 42 paths, repeats included. The choices were of these sorts: at the grafted Ga, with the molecule's hydrogen going straight to the Me; at the grafted Ga, with the molecule's proton passed on by an OH bonded to two Zn; at the grafted Ga, with the molecule's proton passed on by an OH bonded to one Ga and one In; at the grafted Ga, with the molecule's proton passed on by an OH bonded to one Ga. A second learned potential made 180 further searches for saddles and relaxed 200 poses of the adsorbed gas. 5 of the lowest paths were then tried in DFT. The record gives one that runs downhill from the gas if there is one, and otherwise the lowest, preferring those without side reactions. Each saddle has a negative curvature in DFT, and was followed down on both sides. A lower path, or another reaction altogether, may exist. Any barrier between the gas and the path's start wasn't searched for in DFT.", "zero_point_terms": "They are harmonic, from the vibrations of 14 atoms at and around the reacting bonds, with all the others held. Each is for r²SCAN+rVV10's own states, and needn't suit a method whose value is between others.", "warnings": "The optimiser's points go through the program's interface for dynamics, which can warn of a trajectory's energy whenever the search jumps to an unrelated structure. A real change of electronic state at a given structure shows against its single point, and is then listed as a doubt."}, "known_errors": ["This sort of step missed our check against measurements. Against 4 measured apparent activation energies, of silanes with silica's OH and of water with Al–CH₃, with zero-point terms added, r²SCAN+rVV10 was off by 0.27 eV on average (31% of their mean size), and too low in 2. On the same structures the error was 0.26 eV (30%) in HSE06-D3(BJ), 0.28 eV (33%) in rev-vdW-DF2, 0.48 eV (56%) in RPBE. Of 5 differences over 0.3 eV between those cases, r²SCAN+rVV10 had the right sign in 3, and was off by 0.45 eV (55%) on average. One reference was measured in supercritical CO₂, and one is our slope through two measured rates. No barrier of a metal precursor, or on a nitride, was checked. As a rough test of energies, one molecule's ligand exchanges in r²SCAN+rVV10 released this share of a whole cycle's measured heat, which includes the film's condensation: 72% for Al₂O₃.", "In 97 random steps of this kind, searched with one potential, a second search with twice the tries found a path more than 0.1 eV lower, or one with no barrier, in 16, where barriers averaged 0.9 eV. Three slower ones hadn't ended, and neither search can find a mechanism that wasn't among its routes.", "On our structures, mostly of non-metals, VASP's single points repeated 133 of r²SCAN+rVV10's barriers to 0.008 eV on average (1% of their mean size), and 159 reaction energies to 0.012 eV (1%). A finer k-mesh moved such values by under 0.01 eV on average (under 1%), and by 0.17 eV at most.", "Energies are electronic ones, extrapolated to no smearing, with no zero-point, thermal or entropy terms and no spin–orbit coupling. They hold for this slab and coverage, and the slab's size wasn't varied for this case."], "doubts": ["Some of these results are doubtful; see the notes after them."], "reacting_bonds": {"site_and_mechanism": "at the grafted Ga, with the molecule's hydrogen going straight to the Me", "bonds_to_form": ["H115–C106", "Ga105–O114"], "bonds_to_break": ["O114–H115", "Ga105–C106"]}, "outcome": "One saddle was found on the path.", "values": [{"quantity": "barrier", "definition": "The energy of the saddle less that of the adsorbed complex. The path itself starts 0.20 eV above the latter, and no barrier between those two was calculated.", "eV": {"r²SCAN+rVV10": 1.43, "HSE06-D3(BJ)": 1.48, "rev-vdW-DF2": 1.39, "RPBE": 1.32, "ωB97M-V": 1.61}, "agreement": "The slab's 4 methods with dispersion span 0.22 eV, or 15% of r²SCAN+rVV10's value.", "zero_point_term_to_add_eV": {"r²SCAN+rVV10": -0.12}}, {"quantity": "saddle's energy from the gas", "definition": "The energy of the saddle less that of the reactants apart. It's negative where the saddle lies below the gas's level.", "eV": {"r²SCAN+rVV10": 0.39, "HSE06-D3(BJ)": 0.57, "rev-vdW-DF2": 0.54, "RPBE": 1.12, "ωB97M-V": 0.66}, "agreement": "The slab's 4 methods with dispersion agree on the sign, and span 0.27 eV, or 69% of r²SCAN+rVV10's value. RPBE, without dispersion, has the same sign as r²SCAN+rVV10.", "zero_point_term_to_add_eV": {"r²SCAN+rVV10": -0.01}}, {"quantity": "reverse barrier", "definition": "The energy of the saddle less that of the path's end.", "eV": {"r²SCAN+rVV10": 1.48, "HSE06-D3(BJ)": 1.53, "rev-vdW-DF2": 1.42, "RPBE": 1.54, "ωB97M-V": 1.66}, "agreement": "The slab's 4 methods with dispersion span 0.24 eV, or 16% of r²SCAN+rVV10's value.", "zero_point_term_to_add_eV": {"r²SCAN+rVV10": -0.11}}, {"quantity": "adsorption energy", "definition": "The energy of the adsorbed complex less that of the reactants apart. It's negative where the gas binds, before it reacts. Only places near the reacting sites were searched.", "eV": {"r²SCAN+rVV10": -1.04, "HSE06-D3(BJ)": -0.91, "rev-vdW-DF2": -0.85, "RPBE": -0.2, "ωB97M-V": -0.94}, "agreement": "The slab's 4 methods with dispersion agree on the sign, and span 0.19 eV, or 18% of r²SCAN+rVV10's value. RPBE, without dispersion, has the same sign as r²SCAN+rVV10.", "zero_point_term_to_add_eV": {"r²SCAN+rVV10": 0.11}}, {"quantity": "reaction energy", "definition": "The energy of the products apart less that of the reactants apart. It's negative where the step releases energy. The surface after was relaxed from this path's end, and may not be in its lowest form.", "eV": {"r²SCAN+rVV10": -0.86, "HSE06-D3(BJ)": -0.72, "rev-vdW-DF2": -0.69, "RPBE": -0.5, "ωB97M-V": -0.78}, "agreement": "The slab's 4 methods with dispersion agree on the sign, and span 0.17 eV, or 20% of r²SCAN+rVV10's value. RPBE, without dispersion, has the same sign as r²SCAN+rVV10.", "zero_point_term_to_add_eV": {"r²SCAN+rVV10": 0.06}}, {"quantity": "reaction energy to the lowest product found", "definition": "The same equation's energy, to the lowest product of a separate search over sites and conformers, which a learned potential proposed and DFT relaxed. No path to that product was calculated. This case's series take this value. Its route or site, before it relaxed: at the grafted Ga, with the molecule's hydrogen going straight to the Me. In it Ga105 is bonded to O69, O82, C106 and O114; O114 is bonded to H116, Ga81 and Ga105.", "eV": {"r²SCAN+rVV10": -1.33, "HSE06-D3(BJ)": -1.12, "rev-vdW-DF2": -1.22, "RPBE": -1.12, "ωB97M-V": -1.28}, "agreement": "The slab's 4 methods with dispersion agree on the sign, and span 0.21 eV, or 16% of r²SCAN+rVV10's value. RPBE, without dispersion, has the same sign as r²SCAN+rVV10."}, {"quantity": "reaction energy before anything leaves", "definition": "The energy of the path's end less that of the reactants apart.", "eV": {"r²SCAN+rVV10": -1.09, "HSE06-D3(BJ)": -0.97, "rev-vdW-DF2": -0.88, "RPBE": -0.42, "ωB97M-V": -0.99}, "agreement": "The slab's 4 methods with dispersion agree on the sign, and span 0.21 eV, or 19% of r²SCAN+rVV10's value. RPBE, without dispersion, has the same sign as r²SCAN+rVV10.", "zero_point_term_to_add_eV": {"r²SCAN+rVV10": 0.1}}, {"quantity": "desorption energy of what leaves", "definition": "The energy of the products apart less that of the path's end. It includes the surface's relaxation afterwards, and no barrier to it was searched for.", "eV": {"r²SCAN+rVV10": 0.23, "HSE06-D3(BJ)": 0.24, "rev-vdW-DF2": 0.18, "RPBE": -0.08, "ωB97M-V": 0.22}, "agreement": "The slab's 4 methods with dispersion agree on the sign, and span 0.06 eV, or 26% of r²SCAN+rVV10's value. RPBE, without dispersion, has the opposite sign to r²SCAN+rVV10.", "zero_point_term_to_add_eV": {"r²SCAN+rVV10": -0.04}}], "rate_constants": {"about": "log₁₀ of rates in s⁻¹ over one saddle at one site, by harmonic transition-state theory. Each takes its method's energies, and r²SCAN+rVV10's quantum vibrations of the atoms that the zero-point terms cover, with those under 50 cm⁻¹ raised to that. The spread is that of the methods with dispersion. It isn't the whole error, since tunnelling, other paths, anharmonic motion and the other atoms' entropy are left out. None is given where a barrier is too low for the theory, or from a molecule that the method binds by under 3kT. They haven't been checked against measurements, and aren't rates of growth or etching.", "tables": [{"of": "From the gas over the saddle. It's for a free site and an ideal gas at 1 Torr, and holds while adsorbed molecules mostly desorb again. None is given where they would mostly fill the site.", "rates": [{"celsius": 100, "log10_per_second": {"r²SCAN+rVV10": null, "HSE06-D3(BJ)": null, "rev-vdW-DF2": -5.3, "RPBE": -13.2, "ωB97M-V": null}}, {"celsius": 200, "log10_per_second": {"r²SCAN+rVV10": -2.3, "HSE06-D3(BJ)": -4.2, "rev-vdW-DF2": -3.9, "RPBE": -10.1, "ωB97M-V": -5.2}, "spread_in_decades": 2.9}, {"celsius": 300, "log10_per_second": {"r²SCAN+rVV10": -1.6, "HSE06-D3(BJ)": -3.2, "rev-vdW-DF2": -2.9, "RPBE": -8.0, "ωB97M-V": -4.0}, "spread_in_decades": 2.4}, {"celsius": 400, "log10_per_second": {"r²SCAN+rVV10": -1.1, "HSE06-D3(BJ)": -2.5, "rev-vdW-DF2": -2.2, "RPBE": -6.6, "ωB97M-V": -3.2}, "spread_in_decades": 2.1}]}, {"of": "From the adsorbed complex over the saddle. The molecule can desorb instead, so this doesn't rank gases by how readily they react.", "rates": [{"celsius": 100, "log10_per_second": {"r²SCAN+rVV10": -5.5, "HSE06-D3(BJ)": -6.1, "rev-vdW-DF2": -4.9, "RPBE": null, "ωB97M-V": -7.8}, "spread_in_decades": 2.9}, {"celsius": 200, "log10_per_second": {"r²SCAN+rVV10": -1.7, "HSE06-D3(BJ)": -2.1, "rev-vdW-DF2": -1.2, "RPBE": null, "ωB97M-V": -3.5}, "spread_in_decades": 2.3}, {"celsius": 300, "log10_per_second": {"r²SCAN+rVV10": 0.8, "HSE06-D3(BJ)": 0.4, "rev-vdW-DF2": 1.2, "RPBE": null, "ωB97M-V": -0.7}, "spread_in_decades": 1.9}, {"celsius": 400, "log10_per_second": {"r²SCAN+rVV10": 2.5, "HSE06-D3(BJ)": 2.2, "rev-vdW-DF2": 2.9, "RPBE": null, "ωB97M-V": 1.2}, "spread_in_decades": 1.7}]}, {"of": "Backwards from the path's end over the saddle. The molecule can desorb instead, so this doesn't rank gases by how readily they react.", "rates": [{"celsius": 100, "log10_per_second": {"r²SCAN+rVV10": -7.1, "HSE06-D3(BJ)": -7.8, "rev-vdW-DF2": -6.2, "RPBE": null, "ωB97M-V": -9.5}, "spread_in_decades": 3.3}, {"celsius": 200, "log10_per_second": {"r²SCAN+rVV10": -3.2, "HSE06-D3(BJ)": -3.8, "rev-vdW-DF2": -2.5, "RPBE": null, "ωB97M-V": -5.1}, "spread_in_decades": 2.6}, {"celsius": 300, "log10_per_second": {"r²SCAN+rVV10": -0.7, "HSE06-D3(BJ)": -1.2, "rev-vdW-DF2": null, "RPBE": null, "ωB97M-V": -2.3}}, {"celsius": 400, "log10_per_second": {"r²SCAN+rVV10": 1.1, "HSE06-D3(BJ)": 0.7, "rev-vdW-DF2": null, "RPBE": null, "ωB97M-V": -0.3}}]}]}, "states": {"about": "All of these are r²SCAN+rVV10's, unless a key names another method. An atom's number is its place in the cell, and a bonded neighbour is any atom within about 1.3 times the sum of the covalent radii, which at a saddle can be a mere contact. Energies count from the surface before the step, with any arriving gas far away. An imaginary wavenumber is from DFT's curvature along a direction that the optimiser's model gave, so its size is a lower limit. Stiff vibrations are the harmonic ones above 1300 cm⁻¹, of the atoms around the reacting bonds alone. A slab's gap and edges are those of the whole thin slab at its k-points, surface states and underside included, so they aren't the material's own. Where a molecule has no bound empty level, its LUMO is a state of its box. The dipole is the whole cell's, and is positive where its positive end is on top.", "in_order": [{"state": "the surface before the step", "is": "a minimum", "lengths_Å": {"Ga105–C106": 1.96}, "bonded_neighbours_Å": {"Ga105": "O82 1.94, O69 2.01, C110 1.95, C106 1.96", "C106": "H107 1.09, H108 1.09, H109 1.09, Ga105 1.96"}, "bader_charges_e": {"Ga105": 1.54, "C106": -0.4}, "gap_eV": {"r²SCAN+rVV10": 1.89, "HSE06-D3(BJ)": 3.03}, "band_edges_from_the_vacuum_eV": {"r²SCAN+rVV10": {"highest_filled": -6.01, "lowest_empty": -4.12}, "HSE06-D3(BJ)": {"highest_filled": -6.84, "lowest_empty": -3.81}}, "dipole_e_Å": -0.42}, {"state": "the arriving gas", "is": "a molecule of H₂O", "lengths_Å": {"O114–H115": 0.96}, "stiff_vibrations_per_cm": [1642, 3811, 3913], "bonded_neighbours_Å": {"O114": "H115 0.96, H116 0.96", "H115": "O114 0.96"}, "bader_charges_e": {"O114": -1.13, "H115": 0.57}, "homo_lumo_gap_eV": {"r²SCAN+rVV10": 7.22, "HSE06-D3(BJ)": 7.97}}, {"state": "the adsorbed complex", "is": "a minimum off the path, the lowest that was found with the gas whole, which may lie at another site", "energy_eV": -1.04, "lengths_Å": {"O114–H115": 0.97, "O114–Ga65": 2.21, "H116–O66": 1.63}, "bonded_neighbours_Å": {"Ga65": "O53 1.85, O76 1.89, O54 1.90, O77 1.94, O114 2.21", "O66": "H101 0.97, Ga81 1.80", "O114": "H115 0.97, H116 1.00, Ga65 2.21", "H115": "O114 0.97", "H116": "O114 1.00"}, "bader_charges_e": {"Ga65": 1.99, "O66": -1.24, "O114": -1.25, "H115": 0.6, "H116": 0.65, "sum over the atoms from the gas": 0.0}, "gap_eV": {"r²SCAN+rVV10": 1.86, "HSE06-D3(BJ)": 3.0}, "dipole_e_Å": -0.36, "other_bonds_since_the_reactants": "Ga65–O114 formed"}, {"state": "the path's start", "is": "a minimum", "energy_eV": -0.84, "lengths_Å": {"H115–C106": 2.63, "Ga105–O114": 4.22, "O114–H115": 0.96, "Ga105–C106": 1.96}, "other_bonds_since_the_reactants": "Ga58–O67 and Zn73–O114 formed, and O67–Zn73 and Zn75–O99 parted"}, {"state": "the saddle", "is": "a saddle", "energy_eV": 0.39, "lengths_Å": {"H115–C106": 1.31, "Ga105–O114": 3.19, "O114–H115": 1.35, "Ga105–C106": 2.22}, "angles_deg": {"O114–H115–C106": 160, "Ga105–C106–H115": 72, "H115–O114–Ga105": 34, "C106–Ga105–O114": 54}, "imaginary_wavenumber_per_cm": 950, "bonded_neighbours_Å": {"Ga105": "O82 1.85, O69 1.91, C110 1.94, C106 2.22", "C106": "H108 1.09, H109 1.09, H107 1.10, H115 1.31, Ga105 2.22", "O114": "H116 0.97, Zn73 1.96", "H115": "C106 1.31"}, "bader_charges_e": {"Ga105": 1.64, "C106": -0.44, "O114": -1.22, "H115": 0.42}, "gap_eV": {"r²SCAN+rVV10": 2.2, "HSE06-D3(BJ)": 3.34}, "dipole_e_Å": -0.11, "other_bonds_since_the_reactants": "Ga58–O67 and Zn73–O114 formed, and O67–Zn73 and Zn75–O99 parted"}, {"state": "the path's end", "is": "a minimum", "energy_eV": -1.09, "lengths_Å": {"H115–C106": 1.09, "Ga105–O114": 1.95, "O114–H115": 2.81, "Ga105–C106": 3.64}, "bonded_neighbours_Å": {"Ga105": "O82 1.85, O69 1.91, O114 1.95, C110 1.93", "C106": "H108 1.09, H109 1.09, H107 1.09, H115 1.09", "O114": "H116 0.96, Ga105 1.95, Zn73 2.09", "H115": "C106 1.09"}, "bader_charges_e": {"Ga105": 1.71, "C106": -0.03, "O114": -1.25, "H115": 0.0}, "gap_eV": {"r²SCAN+rVV10": 2.2, "HSE06-D3(BJ)": 3.33}, "dipole_e_Å": -0.21, "other_bonds_since_the_reactants": "Ga58–O67 and Zn73–O114 formed, and O67–Zn73 and Zn75–O99 parted"}, {"state": "the surface after the step", "is": "a minimum", "lengths_Å": {"Ga105–O114": 1.95}, "stiff_vibrations_per_cm": [1458, 1459, 3037, 3126, 3130, 3816], "bonded_neighbours_Å": {"Ga105": "O82 1.86, O69 1.91, O114 1.95, C110 1.93", "O114": "H116 0.96, Ga105 1.95, Zn73 2.10"}, "bader_charges_e": {"Ga105": 1.71, "O114": -1.25}, "gap_eV": {"r²SCAN+rVV10": 2.19, "HSE06-D3(BJ)": 3.32}, "band_edges_from_the_vacuum_eV": {"r²SCAN+rVV10": {"highest_filled": -5.92, "lowest_empty": -3.74}, "HSE06-D3(BJ)": {"highest_filled": -6.74, "lowest_empty": -3.41}}, "dipole_e_Å": -0.17, "other_bonds_since_the_reactants": "Ga58–O67 and Zn73–O114 formed, and O67–Zn73 and Zn75–O99 parted"}, {"state": "the leaving gas", "is": "a molecule of CH₄", "lengths_Å": {"H115–C106": 1.09}, "bonded_neighbours_Å": {"C106": "H108 1.09, H115 1.09, H107 1.09, H109 1.09", "H115": "C106 1.09"}, "bader_charges_e": {"C106": 0.02, "H115": -0.01}, "homo_lumo_gap_eV": {"r²SCAN+rVV10": 9.74, "HSE06-D3(BJ)": 10.18}}]}, "structures": {"about": "Positions in Å of the reacting groups and the atoms that hold them, with the vacuum along +z. The slab is periodic in its plane, so two bonded atoms may be printed a cell apart. The minima and saddles are r²SCAN+rVV10's.", "the path's start": "O69 -0.66 6.84 16.93; Zn73 -0.28 8.69 16.68; O82 0.87 4.61 17.08; Ga105 0.02 5.67 18.43; C106 1.36 6.78 19.33; H107 1.92 6.20 20.06; H108 0.89 7.61 19.87; H109 2.08 7.18 18.61; C110 -1.48 4.66 19.17; O114 1.28 9.63 17.68; H115 1.35 9.30 18.59; H116 1.26 10.68 17.74", "the saddle": "O69 -0.66 6.80 16.92; Zn73 -0.20 8.68 16.67; O82 0.79 4.57 17.09; Ga105 0.06 5.73 18.33; C106 1.92 6.49 19.28; H107 1.88 5.40 19.44; H108 1.82 6.94 20.27; H109 2.93 6.65 18.90; C110 -1.15 5.27 19.77; O114 1.37 8.60 17.85; H115 1.43 7.44 18.53; H116 1.46 9.42 18.36", "the path's end": "O69 -0.86 6.80 16.88; Zn73 -0.20 8.59 16.58; O82 0.91 4.81 17.03; Ga105 0.37 6.15 18.19; C106 3.90 5.46 18.81; H107 3.29 4.59 19.06; H108 3.95 6.12 19.67; H109 4.91 5.16 18.54; C110 -0.01 5.80 20.06; O114 1.30 7.81 17.81; H115 3.44 6.00 17.98; H116 1.48 8.34 18.60"}, "notes_on_the_results": {"doubts": ["By the path's start, Ga58–O67 formed too. The equation doesn't show that, and the energies include it.", "Another proposed path, which might be lower, came to nothing in DFT. It reacted in another way first.", "In the adsorbed complex, from which the barrier counts, the gas is bonded to Ga65 and not to the reacting site. By the saddle that hold has given way to Zn73–O114, and the value includes that change."]}, "run_times": ["search for the lowest product with the learned potential PET-MAD and D3(BJ), 2 runs (116 to 118 atoms): 554 to 610 s each on 16 vCPUs (AMD EPYC).", "first guesses at the step's saddles with the learned potential PET-MAD and D3(BJ), 2 runs (116 to 118 atoms): 468 to 577 s each on 16 vCPUs (AMD EPYC).", "relaxations with a learned potential, and not DFT, 3 runs (111 to 116 atoms): 32 to 43 s each on one shared H100.", "checks of the proposed structures with the learned potential PET-MAD and D3(BJ), 3 runs (116 to 118 atoms): 40 to 182 s each on 8 vCPUs (AMD EPYC).", "r²SCAN+rVV10 relaxation in our DFT code, with the learned potential PET-MAD choosing the steps, 15 runs (105 to 116 atoms): 41 to 128 s each on 16 vCPUs (AMD EPYC, Intel Xeon).", "r²SCAN+rVV10 single point in our DFT code, with a search for lower electronic states, 18 runs (105 to 116 atoms): 51 to 259 s each on 16 vCPUs (AMD EPYC, Intel Xeon).", "r²SCAN+rVV10 relaxation of a molecule in our DFT code, with the learned potential PET-MAD choosing the steps, 4 runs (3 to 13 atoms): 12 to 44 s each on 8 vCPUs (AMD EPYC, Intel Xeon).", "r²SCAN+rVV10 single point of a molecule in our DFT code, with a search for lower electronic states, 4 runs (3 to 13 atoms): 15 to 56 s each on 8 vCPUs (AMD EPYC, Intel Xeon).", "search for the step's paths with the learned potential PET-MAD and D3(BJ) (116 atoms): 5,018 s on 16 vCPUs (Intel Xeon).", "searches for saddles and their ends with a learned potential, and not DFT, 3 runs (116 atoms): 37 to 387 s each on one shared H100.", "turning groups about their bonds, with no energies: 3 s on 4 vCPUs (AMD EPYC).", "r²SCAN+rVV10 search for saddles and their ends in our DFT code, with the learned potential PET-MAD choosing the steps (116 atoms): 3,378 s on 16 vCPUs (Intel Xeon).", "rev-vdW-DF2 single point in our DFT code, with a search for lower electronic states, 2 runs (111 to 113 atoms): 46 to 67 s each on 16 vCPUs (AMD EPYC).", "RPBE single point in our DFT code, with a search for lower electronic states, 2 runs (111 to 113 atoms): 62 to 138 s each on 16 vCPUs (AMD EPYC 9755, Intel Xeon).", "HSE06-D3(BJ) single point in our DFT code, with a search for lower electronic states (111 atoms): 15 s on one H100.", "ωB97M-V single point in our DFT code, with a search for lower electronic states (111 atoms): 25 s on one H100.", "rev-vdW-DF2 single point of a molecule in our DFT code, with a search for lower electronic states, 2 runs (3 to 5 atoms): 11 to 33 s each on 8 vCPUs (AMD EPYC, Intel Xeon).", "RPBE single point of a molecule in our DFT code, with a search for lower electronic states, 2 runs (3 to 5 atoms): 6 to 19 s each on 8 vCPUs (AMD EPYC, Intel Xeon).", "HSE06-D3(BJ) single point of a molecule in our DFT code, with a search for lower electronic states, 2 runs (3 to 5 atoms): 12 to 35 s each on 8 vCPUs (AMD EPYC, Intel Xeon).", "ωB97M-V single point of a molecule in our DFT code, with a search for lower electronic states, 2 runs (3 to 5 atoms): 34 to 94 s each on 8 vCPUs (AMD EPYC, Intel Xeon).", "HSE06-D3(BJ) single point in our DFT code, with a search for lower electronic states (113 atoms): 378 s on 16 vCPUs (Intel Xeon).", "ωB97M-V single point in our DFT code, with a search for lower electronic states (113 atoms): 1,317 s on 16 vCPUs (Intel Xeon).", "rev-vdW-DF2 single points on 4 structures in our DFT code, with a search for lower electronic states (116 atoms): 252 s on 16 vCPUs (Intel Xeon).", "RPBE single points on 4 structures in our DFT code, with a search for lower electronic states (116 atoms): 166 s on 16 vCPUs (Intel Xeon).", "HSE06-D3(BJ) single points on 4 structures in our DFT code, with a search for lower electronic states (116 atoms): 785 s on 16 vCPUs (AMD EPYC).", "ωB97M-V single points on 4 structures in our DFT code, with a search for lower electronic states (116 atoms): 5,059 s on 16 vCPUs (Intel Xeon).", "r²SCAN+rVV10 force constants by finite differences in our DFT code, 5 runs (111 to 116 atoms): 698 to 1,226 s each on 16 vCPUs (AMD EPYC, Intel Xeon).", "r²SCAN+rVV10 force constants by finite differences in our DFT code, 2 runs (3 to 5 atoms): 35 to 177 s each on 8 vCPUs (AMD EPYC, Intel Xeon)."]}